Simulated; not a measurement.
{"formula": "Y6ScTe8", "space_group": "Fm-3m", "property": "plasma frequency and Fermi velocity", "method": {"name": "r²SCAN+rVV10", "program": "The DFT code and BoltzTraP2 26.3.1", "known_error": "In our tests on 28 metals, its plasma frequencies missed the measured ones by 13% in the median and were mostly too high, most of all in the magnets Fe and FeSn, at 1.7 and 2.6 times the measured."}, "notes": ["BoltzTraP2 interpolated the bands from 2024 irreducible k-points. The sums over the Fermi surface are at 300 K, without spin–orbit coupling. The plasma frequency is Drude's, unscreened. All electrons are taken to have one mean free path λ, which isn't calculated. Correlations that make electrons heavier are left out."], "caution": "The crystal's structure or ground state is in some doubt; see the notes after the results.", "values": {"plasma_frequency_eV": 3.77, "rms_fermi_velocity_1e5_m_per_s": 5.82, "resistivity_times_mean_free_path_1e-16_ohm_m2": 21.7}, "structure": {"cell": {"a": 12.2}, "sites": [["Y", "24d", 0, 0.25, 0.25], ["Sc", "4a", 0, 0, 0], ["Te", "8c", 0.25, 0.25, 0.25], ["Te", "24e", 0.2476, 0, 0]], "relaxed_in": "r²SCAN+rVV10", "starting_structure": "a calculated one from the Alexandria database"}, "ground_state": {"method": "r²SCAN+rVV10", "program": "dft", "energy_above_hull_meV_per_atom": 24, "magnetic_order": "none", "kind_of_order_is_decided_in_this_method": false}, "notes_on_the_results": {"notes": ["On their own k-mesh, these sums have 0.49 states per eV and atom at the Fermi level.", "The remaining notes are on the crystal's structure and ground state.", "The magnetic order is undecided, since the lowest states are too close to rank with confidence."]}, "run_times": {"this_property": ["r²SCAN+rVV10 single point with band energies, 14 runs (15 atoms, 5×5×5 k-mesh): from 7 s (bands at 16 k-points) to 1.7 min (bands at 1,012 k-points) on 16 vCPUs (AMD EPYC), summing to 8.7 min.", "BoltzTraP2, band interpolation and Boltzmann transport, 7 runs (15 atoms, 6 bands): from 4 s (16 irreducible k-points) to 71 s (2,024 irreducible k-points) on 4 vCPUs, summing to 1.8 min.", "Together these used 2.4 vCPU-hours."]}}